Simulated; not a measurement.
{"formula": "Tl8SI3Cl3", "space_group": "R-3m", "property": "Bader charges", "method": {"name": "r²SCAN+rVV10, with Bader's analysis of the density", "program": "our DFT code", "known_error": "In our tests on over 100 crystals, our DFT code's and VASP's mean charges of an element differed by 0.01 e in the median, and by about 0.3 e at most, in perchlorates, where our DFT code's match a calculation with all the electrons."}, "notes": ["A Bader charge is not an oxidation state: in a salt it's usually smaller, and in an alloy it also counts how the atoms share the space.", "Our own script averages the atoms' charges, and gives any maximum of the density on a bond between two like atoms of a non-metal or metalloid to those atoms.", "The values leave out spin–orbit coupling.", "The remaining notes are on the crystal's structure and ground state.", "Without spin–orbit coupling, the gap in r²SCAN+rVV10 of a halide of Tl or Pb is typically about 10% too narrow.", "With spin–orbit coupling a gap in r²SCAN+rVV10 is usually too narrow, so it needn't be nearer the real one than the gap without."], "values": {"mean_charges_e": {"Tl": 0.62, "S": -1.02, "I": -0.59, "Cl": -0.73}, "mean_basin_volumes_Å3": {"Tl": 34.2, "S": 31.3, "I": 49.0, "Cl": 32.2}}, "structure": {"cell": {"a": 9.149, "c": 23.857}, "sites": [["Tl", "6c", 0, 0, 0.2599], ["Tl", "18h", 0.1579, 0.8421, 0.0694], ["S", "3a", 0, 0, 0], ["I", "9d", 0.5, 0, 0.5], ["Cl", "9e", 0.5, 0, 0]], "relaxed_in": "r²SCAN+rVV10", "starting_structure": "a calculated one from the Alexandria database"}, "ground_state": {"method": "r²SCAN+rVV10", "program": "our DFT code", "energy_above_hull_meV_per_atom": 75, "magnetic_order": "none"}, "notes_on_the_results": {"notes": ["The basins leave out 5% of the cell, where the density is under 0.001 electrons per bohr³."]}, "run_times": {"this_property": ["Our DFT code, r²SCAN+rVV10 single point with Bader charges (15 atoms, 4×4×4 k-mesh): 55 s on 4 vCPUs (Intel Xeon)."]}}